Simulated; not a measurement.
{"formula": "AgGeF6", "space_group": "P-1", "property": "refractive index and optical absorption", "method": {"name": "r²SCAN by independent particles, moved to HSE06's gap, without excitons, local fields, phonons or spin–orbit coupling", "program": "dft", "known_error": "We have no test on magnets, and in our tests on 54 other crystals with direct gaps over 1.2 eV, it missed the refractive index measured below the gap by 3% on average."}, "notes": ["The onsets share the error of HSE06's gap. We have no test on such magnets, and in our tests on 44 magnetic insulators of 3d metals HSE06 missed the measured gap by 0.7 eV on average.", "The remaining notes are on the crystal's structure and ground state.", "r²SCAN can choose the wrong magnetic order, or give one to a crystal that really has none."], "caution": "Some of these results are doubtful; see the notes after them.", "values": {"refractive_index_at_long_wavelengths": 1.59, "electronic_permittivity": 2.51, "refractive_index_at_589_nm": 1.62, "refractive_index_at_589_nm_by_polarisation": {"at 60° from b": 1.49, "at 34° from b": 1.67, "at 46° from c": 1.69}, "birefringence_at_long_wavelengths": 0.166, "birefringence_at_589_nm": 0.199, "abbe_number": 18, "onset_of_direct_absorption_at_1_per_μm_eV": 3.12, "onset_above_band_gap_eV": 0.06, "onset_of_direct_absorption_at_10_per_μm_eV": 3.43, "direct_absorption_at_589_nm_per_μm": 0, "efficiency_of_an_ideal_solar_cell_0.5_μm_thick_by_direct_absorption_percent": 1.7}, "structure": {"cell": {"a": 4.942, "b": 5.149, "c": 5.339, "alpha": 65.15, "beta": 89.24, "gamma": 60.14}, "sites": [["Ag", "1a", 0, 0, 0], ["Ge", "1f", 0.5, 0, 0.5], ["F", "2i", 0.1286, 0.1491, 0.2681], ["F", "2i", 0.2654, 0.1597, 0.7273], ["F", "2i", 0.4513, 0.398, 0.2927]], "relaxed_in": "r²SCAN", "starting_structure": "a calculated one, made by putting other elements into a structure from the Materials Project or the Crystallography Open Database and relaxing it with the learned potential PET-OMat"}, "ground_state": {"method": "r²SCAN", "program": "dft", "energy_above_hull_meV_per_atom": 0, "magnetic_order": "antiferromagnetic"}, "notes_on_the_results": {"notes": ["Every transition is moved up by 1.92 eV, which makes the least direct gap 3.12 eV, as in HSE06. The band gap in HSE06 is 3.06 eV, and without phonons nothing is absorbed between the two.", "The transition across r²SCAN's least direct gap is weak: its Kane energy 2|p|²/m is 0.01 eV, as a mean over polarisations. No transition at that point up to 3.0 eV higher has a mean Kane energy of 1 eV.", "Some polarisation reaches 1 per μm at 3.12 eV, and each has done so by 4.05 eV. But they don't all reach it at once until 7.28 eV.", "Up to 10 eV, the mean ε₂, smoothed, has peaks of 0.40 at 3.4 eV, 1.7 at 4.8 eV, 1.5 at 5.2 eV and 0.87 at 9.5 eV.", "Sunlight (AM1.5G) offers 1.6 mA/cm² above the band gap of 3.06 eV, of which a film 500 nm thick on a mirror, with no reflection at its front, absorbs 0.7 by direct transitions. With only the radiative loss of a perfect absorber with that gap, a film's efficiency would be 1.7%. That is as uncertain as the absorption near the edge.", "The shift exceeds the gap that it corrects, so the strength of the absorption near the edge is uncertain. Where that absorption is strong, the index is uncertain too, even at long wavelengths. In a magnet one shift for all transitions is crude, and those within an ion's own shell, which colour many such crystals, are missing.", "The remaining notes are on the crystal's structure and ground state.", "Without a U, the gap in r²SCAN of a compound with moments on an open d shell can be several times too narrow."]}, "run_times": {"this_property": ["HSE06 single point with band energies (16 atoms, 40 k-points, bands at 6 k-points, spin-polarised): 47 s on 16 vCPUs (AMD EPYC).", "r²SCAN single point with independent-particle optics, 2 runs (16 atoms, 192 k-points, spin-polarised): 37 s (1 k-point for the optics, 21 empty bands) and 8.3 min (46 empty bands) on 16 vCPUs (AMD EPYC).", "Together these used 2.6 vCPU-hours."]}}